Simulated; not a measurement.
{"formula": "In2VO5", "space_group": "Pna2_1", "property": "vacancy", "of": {"defect": "In vacancy", "charge": 0}, "method": {"name": "r²SCAN+U (U = 1 eV on V) supercell, relaxed in a fixed cell", "program": "dft", "known_error": ""}, "notes": ["Only the neutral defect was calculated, though in a crystal with a gap a charged one may cost less.", "An element's sites are numbered in the order in which the structure lists them.", "The remaining notes are on the crystal's structure and ground state.", "r²SCAN+U can choose the wrong magnetic order, or give one to a crystal that really has none.", "A U can give moments to a compound with one d electron that really has none, as it does the metal SrVO₃, and VO₂, whose ions really pair.", "With a U, an order of the d orbitals can distort a crystal far more than it really does."], "caution": "The crystal's structure or ground state is in some doubt; see the notes after the results.", "structure": {"cell": {"a": 7.264, "b": 14.917, "c": 3.458}, "sites": [["In", "4a", 0.1, 0.0836, 0], ["In", "4a", 0.1711, 0.7398, 0.0025], ["V", "4a", 0.1078, 0.423, 0.9766], ["O", "4a", 0.0621, 0.1758, 0.5017], ["O", "4a", 0.0686, 0.4531, 0.4974], ["O", "4a", 0.1269, 0.6499, 0.4986], ["O", "4a", 0.1554, 0.9944, 0.4991], ["O", "4a", 0.2395, 0.3224, 0.0089]], "relaxed_in": "r²SCAN+U (U = 1 eV on V)", "starting_structure": "a measured one from the Crystallography Open Database"}, "values": {"formation_energy_with_its_atom_put_in_its_element_eV": null, "element_as": null, "change_of_net_moment_muB": null}, "ground_state": {"method": "r²SCAN+U", "program": "dft", "energy_above_hull_meV_per_atom": 0, "magnetic_order": "ferromagnetic", "kind_of_order_is_decided_in_this_method": false}, "notes_on_the_results": {"notes": ["Its energy isn't settled. It changes how the orbitals are filled over 5.0 Å away, so the supercell has left the crystal's state. In a supercell of 128 atoms that repeats every 10.0 Å, the calculation gave 3.53 eV for the vacancy on In2, against tetragonal In (space group I4/mmm). The cell's net moment changed by −3.00 μB. A lone vacancy's energy in this crystal may be very different, so nothing here counts as a value. A learned potential (PET-OMat) gave DFT its first guess. Four further starting structures for DFT, on one of the sites, had a new bond between two of the vacancy's anions, or one anion moved into the empty site. One of the first kind gave the lowest form, though those anions moved apart again. Such a starting structure might lower another site too.", "The remaining notes are on the crystal's structure and ground state.", "The crystal's relaxation began in space group Pnma with 32 atoms in the primitive cell, and didn't keep that symmetry.", "The magnetic order is undecided, since the lowest states are too close to rank with confidence.", "The gap depends on the order: in r²SCAN+U and on the same k-points, another state, with opposed spins and no net moment, has a gap that is 0.10 eV wider."]}, "run_times": {"this_property": ["The learned potential PET-OMat, relaxations of a supercell with a vacancy (127 atoms, 2 defect positions): 5.7 min on 16 vCPUs (AMD EPYC).", "r²SCAN+U relaxation in a fixed cell, 6 runs (127 atoms, 8 k-points, spin-polarised): from 7.2 min (10 steps) to 20 min (29 steps) on 16 vCPUs (AMD EPYC), summing to 67 min.", "r²SCAN+U single point (32 atoms, 32 k-points, spin-polarised): 87 s on 4 vCPUs (AMD EPYC).", "r²SCAN+U single point (32 atoms, 128 k-points, spin-polarised): 49 s on 16 vCPUs (AMD EPYC).", "r²SCAN+U relaxation in a fixed cell, 16 runs (8 k-points, spin-polarised): from 7.7 min (127 atoms, 8 steps) to 32 min (127 atoms, 36 steps) on 16 vCPUs (AMD EPYC), summing to 5.8 h.", "r²SCAN+U single point, 6 runs (127 atoms, 32 k-points, spin-polarised): 6.3 to 9.1 min each on 16 vCPUs (AMD EPYC), summing to 45 min.", "Together these used 124 vCPU-hours.", "Its runs, timed or not, include those on the perfect crystal, but not any shared ones behind its element's energy."]}}